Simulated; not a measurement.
{"formula": "Ba2ZnGe2O7", "space_group": "P-42_1m", "property": "point defect", "of": {"defect": "Al on Zn's site"}, "method": {"name": "r²SCAN supercell at one k-point, searched from several starting structures in PBEsol, corrected for its size, and set against HSE06's band edges", "program": "VASP 6.6.1, with our DFT code for the band edges and the permittivity, and pydefect 0.10.1 for the correction", "known_error": "Twenty donors' levels were 0.15 eV from measured ones on average, but the seven deeper than 0.1 eV were 0.4 off and the worst 1.4; formation energies were 0.5 eV off for Schottky and Frenkel pairs, nearly all in halides, and a like calculation of neutral oxygen vacancies was 0.8 eV off."}, "notes": ["Charges from +1 to −1 were calculated, in a supercell of 48 atoms whose images lie 10.1 Å apart. There, at one mean-value k-point, away from Γ, VASP relaxed ten defect structures with PBEsol, and then, with r²SCAN, the best at each charge that the defect held. A relaxation stops, often at its first step in the second functional, once it is predicted to gain under 4 meV more in the first or 8 meV in the second, and that gain is counted. One that runs out of steps may have up to 50 meV left. The size correction (after Kumagai and Oba) uses a static permittivity of 7.9 to 9.5 by axis.", "The remaining notes are on the crystal's structure and ground state.", "The gap in r²SCAN is typically 20 to 30% too narrow, by our tests."], "caution": "Some of these results are doubtful; see the notes after them.", "structure": {"cell": {"a": 8.364, "c": 5.574}, "sites": [["Ba", "4e", 0.1652, 0.6652, 0.4924], ["Zn", "2a", 0, 0, 0], ["Ge", "4e", 0.3587, 0.8587, 0.0387], ["O", "2c", 0, 0.5, 0.8421], ["O", "4e", 0.3614, 0.8614, 0.7295], ["O", "8f", 0.0798, 0.183, 0.8134]], "relaxed_in": "r²SCAN", "starting_structure": "a calculated one from the Materials Project"}, "values": {"host_band_gap_eV": 5.04, "stable_charges": null, "transition_levels": [{"charges": "+1/0", "above_valence_band_eV": null, "below_conduction_band_eV": null}, {"charges": "0/-1", "above_valence_band_eV": null, "below_conduction_band_eV": null}], "formation_energy_with_fermi_level_at_valence_band_top_eV": {"+1": -3.58, "0": null, "-1": 5.32}, "formation_energy_with_fermi_level_in_mid_gap_eV": -1.06, "growth_for_these_energies": {"favours_the_defect": "most", "chemical_potentials_from_elements_at_0_K_eV": {"Al": -3.9, "Zn": -0.58}, "in_equilibrium_with": ["elemental Ge", "solid BaGeO₃ from OQMD", "solid BaAl₂O₄ from the Materials Project", "solid ZnAl₂O₄ from the Materials Project"]}, "unpaired_electrons": {"+1": 0, "0": 1, "-1": 0}}, "ground_state": {"method": "r²SCAN", "program": "our DFT code", "energy_above_hull_meV_per_atom": 0, "magnetic_order": "none"}, "notes_on_the_results": {"notes": ["Aligned by the mean electrostatic potential, HSE06's valence-band top lies 0.92 eV below r²SCAN's, and its conduction-band bottom 0.37 eV above r²SCAN's, whose gap is 3.75 eV with the supercell's settings. Unless it is said below, a deep level stays put while those edges move, so its depth changes by that edge's shift.", "The charges' crossing (+1/−1) lies 4.45 eV above the valence-band top.", "At a charge of +1, it has 4 O at 1.79 Å, where Zn had 4 O at 1.97 Å. At a charge of −1, it has 4 O at 1.72 to 1.83 Å, where Zn had 4 O at 1.97 Å, and lies 0.3 Å off the site, and one O atom has moved 1.3 Å off its site. At a charge of 0 the defect has the localised electron. 33% of its orbital is on one Ge, with 56% in all on three O nearby. The Ge's 4 bonds to O, of 1.73 to 1.81 Å, lengthen by between 0.09 and 0.21 Å. The Ge moves 0.30 Å relative to those neighbours.", "The following capture's numbers are only for information, and aren't settled, since the energy of one of its two charges isn't. At a charge of 0 the defect can capture a hole from the valence-band top, which frees 4.34 eV. The atoms then move, by 3.6 amu^½ Å in mass-weighted distance, and give 2.07 eV to phonons, so the emission peaks at 2.27 eV. Of that relaxation, 0.39 eV is the correction for the cell's size, mostly for the ions' polarisation beyond it. The motion and its forces are only those within the cell. By the forces that set off that motion, the phonons' mean energy is 54 meV, and so the Huang–Rhys factor is 39. That makes the band 0.78 eV wide at half its height in the cold, and 0.89 eV at 300 K. The two states' parabolas cross 0.62 eV up, which is the classical barrier to capture without light. Any error in HSE06's gap passes into these energies.", "At a charge of −1 the extra electrons spread widely from each of the search's usual starting structures that settled in PBEsol, whose conduction band lies too low. So three distorted starting structures were relaxed again at a k-point where that band lies 0.70 eV higher. The lowest structure that kept those electrons localised was relaxed in r²SCAN at the usual k-point, and kept them there too.", "At a charge of 0 the electron is loosely trapped. In our tests such ones came out up to 1.1 eV deeper than in HSE06, so that charge's energy and levels aren't settled.", "These numbers aren't settled, and are only for information. The charges that came out stable are +1, 0 and −1. With the Fermi level at the valence-band top, the formation energy came out at 0.76 eV at a charge of 0. A localised carrier's energy is from an orbital of the distorted cell without it, and moves with its band edge from r²SCAN to HSE06. Counted from the valence-band top, the runs put the level (+1/0) at 4.34 eV and the level (0/−1) at 4.55 eV.", "O₂ is taken as no richer than at 1000 K and 1 bar, and all else is at 0 K. With the Fermi level less than 3.58 eV above the valence-band top its energy is below zero, so it would form until it had pushed the Fermi level back.", "Only the nearest neighbours are listed, so longer bonds may be left out. HSE06 often makes so wide a gap too narrow, by a few tenths of an eV or, in the widest, by over 2 eV, so levels may lie further from one edge or both than is given, and one just inside the true gap may be missed. The edges' error also passes into the formation energies of charged states, and of those with a shallow or localised carrier."]}, "run_times": {"this_property": ["Our DFT code, r²SCAN single point (24 atoms, 24 k-points): 20 s on 4 vCPUs (AMD EPYC).", "Our DFT code, HSE06 single point (24 atoms, 16 k-points): 74 s on 16 vCPUs (AMD EPYC).", "Our DFT code, r²SCAN single point with band energies (24 atoms, 54 k-points, bands at 4 k-points): 30 s on 4 vCPUs (AMD EPYC).", "Our DFT code, r²SCAN DFPT Γ-point phonons, permittivity and Born charges with their ground state (24 atoms, 24 k-points, further k-points of its own for the field's response): 79 s on 16 vCPUs (AMD EPYC).", "pydefect, finite-size charge corrections, 13 runs: 2 to 3 s each on 4 vCPUs (AMD EPYC), summing to 31 s.", "Its runs, timed or not, include those on the perfect crystal, and any on an element, but not those behind its hull of competing phases."]}}